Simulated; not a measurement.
{"formula": "Cr2Mn3Ga", "space_group": "P4/mmm", "property": "Bader charges", "method": {"name": "r²SCAN, with Bader's analysis of the density", "program": "our DFT code", "known_error": "In our tests on over 100 crystals, our DFT code's and VASP's mean charges of an element differed by 0.01 e in the median, and by about 0.3 e at most, in perchlorates, where our DFT code's match a calculation with all the electrons."}, "notes": ["Sites are numbered by element in the order of the structure's list, and are given only where an element's atoms differ by 0.05 e or more.", "A Bader charge is not an oxidation state: in a salt it's usually smaller, and in an alloy it also counts how the atoms share the space.", "Our own script averages the atoms' charges, and gives any maximum of the density on a bond between two like atoms of a non-metal or metalloid to those atoms.", "Electrons between the atoms, as in an electride, count as an atom's unless the density has a maximum there.", "The remaining notes are on the crystal's structure and ground state.", "r²SCAN puts the magnetic metals Cr, Fe and Co too low in energy beside many of their compounds, so one that has been made can seem unstable, most of all where that element is among its competing phases.", "r²SCAN can give a metal moments that are too large, or that the real one lacks, and can choose the wrong order.", "r²SCAN's large moments on Cr or Mn made several metals' volumes over 5% too large in our tests."], "values": {"mean_charges_e": {"Cr": 0.18, "Mn": 0.05, "Ga": -0.52}, "charges_of_unlike_sites_e": {"Mn1": -0.13, "Mn2": 0.14}, "mean_basin_volumes_Å3": {"Cr": 13.7, "Mn": 14.0, "Ga": 16.8}}, "structure": {"cell": {"a": 3.097, "c": 8.985}, "sites": [["Cr", "2g", 0, 0, 0.1686], ["Mn", "1c", 0.5, 0.5, 0], ["Mn", "2h", 0.5, 0.5, 0.3296], ["Ga", "1b", 0, 0, 0.5]], "relaxed_in": "r²SCAN", "starting_structure": "a calculated one from the Alexandria database"}, "ground_state": {"method": "r²SCAN", "program": "our DFT code", "energy_above_hull_meV_per_atom": 57, "magnetic_order": "ferrimagnetic"}, "run_times": {"this_property": ["Our DFT code, r²SCAN single point with Bader charges (6 atoms, 1,014 k-points, spin-polarised): 67 s on 4 vCPUs (AMD EPYC)."]}}